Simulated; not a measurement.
{"title": "The residual resistivity of RuSi (CsCl type) with O between the sites, 2.8 for each 100 of all its sites", "composition, at.%": {"Si": 48.6, "Ru": 48.6, "O": 2.8}, "the perfect crystal": "RuSi (CsCl type), Pm-3m (221)", "series": ["The residual resistivity of RuSi (CsCl type) with O between the sites", "The residual resistivity of RuSi (CsCl type) with defects, about 3 for each 100 of all the crystal's sites", "The residual resistivity of conductors with O between the sites, about 3 for each 100 of all the crystal's sites"], "method": "The Kubo–Greenwood formula, summed by our own script on the levels and velocities of plane-wave PAW DFT in VASP 6.6.1, in r²SCAN, PBEsol and LDA, all on structures that PBEsol relaxed at 520 eV on 2×2×2 k-points. Each method has one self-consistent run on each cell, on 8 other inequivalent k-points, at 400 eV, with a Gaussian smearing of 0.1 eV and the PBE PAW datasets O, Si and Ru. The runs have no spin, and no moments were tried. A periodic cell conducts perfectly by itself, so each one's conductivity, as a mean over directions, was summed with an added scattering rate η of 0.1 to 0.5 eV (a Lorentzian's half width), and fitted to 1/(ρ + aη) + cη. The result is the cells' mean ρ, and the extrapolation is our own. The atoms are at rest, so it leaves out phonons, as well as grain boundaries, surfaces, spin–orbit coupling and localisation beyond the cell.", "structures found by": "Three supercells of different shapes each had 106 Si and 106 Ru sites. In each, 6 O atoms were put at random, but at least 2.45 Å apart, on images of one place. That place is the lowest that the learned potential PET-MAD found for a lone one, by relaxing it from 4 holes and points between neighbours. Each cell was shaken and relaxed on PET-MAD, and PBEsol then relaxed its atoms and its cell. The disorder is frozen in, and wasn't annealed. We didn't calculate whether the crystal would hold so much, or would hold it in this form, so a real film may instead have other defects, clusters or a second phase.", "our tests": "We compared about 680 of our results with about 3 defects for each 100 sites, in PBEsol, with the dilute limit by another method and program, which they needn't match exactly. In hosts with ample carriers, about 530 defects with no spin gave a median of 0.99 times that limit, with four fifths between 0.78 and 1.22 times, and all between 0.3 and 2.5. Another 70 weak scatterers, whose limit is under 5 µΩ·cm, gave 0.8 to 2.3 times, and 34 that were run with spin 0.2 to 1.9. In semimetals and other hosts with few carriers, 46 gave 0.1 to 3.3 times. That leaves out the cases that we call unresolved and ten whose guests lay in another place, and no larger amount was compared. The functionals share these errors, so their spread is no bound on them.", "lab check": "This method narrowly passed its lab check on crystals. r²SCAN (or PBEsol, for three with moments) was off by a factor of 1.32 on average, where our limit for passing is 1.35, against the measured residual resistivities of 21 crystals with 2 to 26% of vacancies or solutes. It gave 0.6 to 1.3 times the measured value, but 3.5 times for one nitride whose perfect crystal is unstable. It put in the right order all ten pairs that differ only in amount, and whose measured values differ by over 20%. None had interstitials or exchanged atoms, and none was of NiAl, TiN, Ru, Mo, Rh or Ir.", "results": {"r²SCAN": {"the residual resistivity, in µΩ·cm": 60.5, "the same from each cell alone, µΩ·cm": [76.1, 47.3, 58.1], "the same from η of 0.2 to 0.6 eV, µΩ·cm": 70.7, "the same for the perfect crystal, which should give zero, µΩ·cm": 2.0, "states at the Fermi level, per eV and atom": 0.16, "the perfect crystal's states there": 0.12}, "PBEsol": {"the residual resistivity, in µΩ·cm": 53.1, "the same from each cell alone, µΩ·cm": [64.3, 38.8, 56.1], "the same from η of 0.2 to 0.6 eV, µΩ·cm": 62.6, "the same for the perfect crystal, which should give zero, µΩ·cm": 1.7, "states at the Fermi level, per eV and atom": 0.19, "the perfect crystal's states there": 0.14}, "LDA": {"the residual resistivity, in µΩ·cm": 51.3, "the same from each cell alone, µΩ·cm": [59.7, 37.9, 56.2], "the same from η of 0.2 to 0.6 eV, µΩ·cm": 60.1, "the same for the perfect crystal, which should give zero, µΩ·cm": 1.7, "states at the Fermi level, per eV and atom": 0.19, "the perfect crystal's states there": 0.14}}, "the methods' range, as % of their mean": 17, "the resistivity over the number of defects for each 100 of all the sites, µΩ·cm": {"r²SCAN": 21, "PBEsol": 19, "LDA": 18}, "each element's rough share of the states at the Fermi level within the atoms' spheres, in r²SCAN, %": {"Si": 18, "Ru": 81, "O": 1}, "the relaxed cells, in PBEsol": {"density, g/cm³": 8.52, "the perfect crystal's density, g/cm³": 8.67, "swelling over the perfect crystal with as many sites, % by volume (unsure by 0.5 points or more)": 2.4, "a guest's mean number of host atoms within 1.25 times its distance from the second nearest": {"Si": 2.0, "Ru": 2.0}, "the largest principal strain of any cell against the perfect crystal, at equal volumes, % (unsure by up to 2 points)": 1.1, "rms move of the atoms from their sites, Å": 0.14, "shortest and typical distance from an atom of the first element to the nearest of the second, Å": {"O–O": [3.45, 4.5], "O–Ru": [2.01, 2.03], "O–Si": [1.73, 1.77], "Ru–Ru": [2.73, 2.88], "Ru–Si": [2.31, 2.46], "Si–Si": [2.55, 2.87]}}, "the first cell": {"vectors, Å": [[0.006, -11.821, 5.867], [2.926, -5.892, -11.694], [14.672, 2.948, 2.934]], "atoms, Å": [["O", 2.34, -7.4, 0.16], ["O", 15.28, -4.36, -0.06], ["O", 3.91, -11.74, 4.36], ["O", 14.74, 0.87, 1.52], ["O", 11.11, -1.52, 0.0], ["O", 7.35, -13.79, -2.88], ["Si", 4.4, -10.32, -7.27], ["Si", 4.24, -16.24, -4.3], ["Si", 4.4, -13.29, -4.33], ["Si", 4.43, -13.32, -1.54], ["Si", 4.37, -10.31, -4.36], ["Si", 4.42, -10.39, -1.48], ["Si", 4.48, -10.43, 1.53], ["Si", 4.46, -10.09, 4.46], ["Si", 4.38, -7.4, -7.22], ["Si", 4.4, -7.35, -4.3], ["Si", 4.47, -7.34, -1.48], ["Si", 4.48, -7.41, 1.55], ["Si", 4.38, -7.37, 4.4], ["Si", 4.35, -4.5, -7.25], ["Si", 4.39, -4.4, -4.35], ["Si", 4.42, -4.32, -1.46], ["Si", 4.44, -4.35, 1.51], ["Si", 7.34, -10.32, -7.28], ["Si", 4.4, -13.24, 1.45], ["Si", 4.52, -1.58, -1.45], ["Si", 4.39, -1.41, 1.52], ["Si", 7.37, -16.25, -4.27], ["Si", 7.32, -13.18, -4.53], ["Si", 7.35, -13.24, -1.23], ["Si", 7.34, -10.28, -4.36], ["Si", 7.33, -10.3, -1.47], ["Si", 7.36, -10.33, 1.45], ["Si", 7.36, -10.37, 4.42], ["Si", 7.33, -7.37, -7.26], ["Si", 7.34, -7.34, -4.34], ["Si", 7.32, -7.36, -1.42], ["Si", 7.33, -7.37, 1.46], ["Si", 7.34, -7.38, 4.42], ["Si", 10.25, -13.28, -4.29], ["Si", 7.32, -4.45, -7.32], ["Si", 7.34, -4.42, -4.39], ["Si", 7.33, -4.42, -1.44], ["Si", 7.33, -4.45, 1.49], ["Si", 10.27, -10.32, -7.29], ["Si", 7.38, -13.3, 1.49], ["Si", 7.37, -1.44, -1.42], ["Si", 7.35, -1.48, 1.49], ["Si", 10.28, -7.39, -7.28], ["Si", 7.43, 1.42, 1.46], ["Si", 10.25, -13.3, -1.51], ["Si", 10.27, -10.3, -4.38], ["Si", 10.27, -10.33, -1.46], ["Si", 10.27, -10.35, 1.48], ["Si", 10.26, -10.28, 4.41], ["Si", 10.25, -7.38, -4.38], ["Si", 10.25, -7.41, -1.45], ["Si", 10.24, -7.41, 1.45], ["Si", 10.23, -7.35, 4.39], ["Si", 13.19, -13.26, -4.37], ["Si", 10.32, -4.5, -7.25], ["Si", 10.28, -4.43, -4.35], ["Si", 10.27, -4.48, -1.43], ["Si", 10.26, -4.48, 1.45], ["Si", 10.26, -4.43, 4.39], ["Si", 10.28, -1.49, -4.4], ["Si", 10.21, -1.47, -1.56], ["Si", 10.2, -1.49, 1.55], ["Si", 13.22, -7.37, -7.29], ["Si", 10.29, 1.52, 1.47], ["Si", 13.17, -13.32, -1.46], ["Si", 13.19, -10.34, -4.39], ["Si", 13.19, -10.4, -1.48], ["Si", 13.18, -10.41, 1.41], ["Si", 13.17, -10.21, 4.32], ["Si", 13.2, -7.4, -4.38], ["Si", 13.16, -7.5, -1.46], ["Si", 13.15, -7.48, 1.43], ["Si", 13.16, -7.33, 4.36], ["Si", 13.22, -7.35, 7.31], ["Si", 13.22, -4.43, -7.29], ["Si", 13.2, -4.44, -4.37], ["Si", 13.18, -4.56, -1.54], ["Si", 13.19, -4.51, 1.58], ["Si", 13.21, -4.42, 4.37], ["Si", 16.12, -10.32, -4.38], ["Si", 13.16, -1.5, -4.42], ["Si", 13.26, -1.37, -1.56], ["Si", 13.21, -1.41, 1.62], ["Si", 13.18, -1.51, 4.46], ["Si", 13.16, 1.73, 1.4], ["Si", 16.1, -4.41, -7.26], ["Si", 16.08, -13.29, -1.44], ["Si", 16.12, -10.39, -1.48], ["Si", 16.1, -10.39, 1.39], ["Si", 1.48, -13.27, 1.27], ["Si", 16.13, -7.39, -4.33], ["Si", 16.14, -7.46, -1.47], ["Si", 1.49, -10.44, -1.49], ["Si", 1.34, -10.31, 1.4], ["Si", 1.44, -10.36, 4.38], ["Si", 16.11, -4.45, -4.33], ["Si", 16.22, -4.45, -1.54], ["Si", 1.48, -7.34, -1.43], ["Si", 1.37, -7.32, 1.62], ["Si", 4.43, -13.29, -7.28], ["Si", 16.1, -1.51, -4.39], ["Si", 1.47, -4.37, -4.42], ["Si", 1.52, -4.3, -1.42], ["Si", 1.47, -4.41, 1.59], ["Si", 1.64, -1.21, -1.47], ["Si", 4.38, -7.34, -10.11], ["Ru", 17.59, -8.82, -5.82], ["Ru", 17.54, -14.66, -2.78], ["Ru", 2.93, -14.72, -5.87], ["Ru", 2.8, -14.81, -2.93], ["Ru", 2.93, -11.8, -5.87], ["Ru", 2.89, -11.84, -3.02], ["Ru", 2.94, -12.03, -0.19], ["Ru", 2.72, -11.77, 2.6], ["Ru", 2.93, -8.86, -8.58], ["Ru", 2.94, -8.87, -5.73], ["Ru", 2.96, -8.88, -2.8], ["Ru", 3.02, -9.29, 0.05], ["Ru", 2.94, -8.88, 2.94], ["Ru", 2.87, -5.93, -8.67], ["Ru", 2.92, -5.95, -5.77], ["Ru", 2.98, -5.8, -2.81], ["Ru", 2.99, -5.49, 0.06], ["Ru", 2.95, -5.92, 2.92], ["Ru", 2.93, -3.06, -5.87], ["Ru", 2.93, -2.84, -2.94], ["Ru", 2.92, -2.72, 0.02], ["Ru", 2.79, 0.11, 0.34], ["Ru", 5.87, -14.73, -5.78], ["Ru", 5.58, -14.96, -2.88], ["Ru", 5.86, -11.78, -5.85], ["Ru", 5.8, -11.61, -2.97], ["Ru", 5.88, -11.81, -0.05], ["Ru", 6.07, -11.82, 2.86], ["Ru", 5.87, -8.88, -8.72], ["Ru", 5.87, -8.85, -5.8], ["Ru", 5.89, -8.75, -2.89], ["Ru", 5.86, -8.84, 0.04], ["Ru", 5.89, -8.88, 2.98], ["Ru", 5.88, -8.86, 5.93], ["Ru", 5.82, -6.0, -8.59], ["Ru", 5.87, -5.89, -5.75], ["Ru", 5.9, -5.83, -2.87], ["Ru", 5.85, -5.88, 0.05], ["Ru", 5.88, -5.93, 2.97], ["Ru", 5.87, -2.94, -5.86], ["Ru", 5.89, -2.9, -2.93], ["Ru", 5.87, -2.92, 0.03], ["Ru", 5.88, -3.0, 2.95], ["Ru", 6.01, 0.0, 0.11], ["Ru", 9.09, -15.0, -2.88], ["Ru", 8.8, -11.79, -5.82], ["Ru", 8.86, -11.6, -2.92], ["Ru", 8.8, -11.81, 0.0], ["Ru", 8.89, -11.8, 2.94], ["Ru", 8.8, -8.85, -5.82], ["Ru", 8.81, -8.75, -2.91], ["Ru", 8.78, -8.87, 0.01], ["Ru", 8.79, -8.85, 2.94], ["Ru", 8.78, -8.83, 5.87], ["Ru", 8.82, -6.0, -8.7], ["Ru", 8.8, -5.9, -5.8], ["Ru", 8.82, -5.86, -2.89], ["Ru", 8.78, -5.93, 0.02], ["Ru", 8.79, -5.91, 2.94], ["Ru", 8.8, -2.95, -5.86], ["Ru", 8.81, -2.94, -2.91], ["Ru", 8.75, -3.02, 0.02], ["Ru", 8.8, -2.97, 2.94], ["Ru", 8.85, 0.06, 0.01], ["Ru", 11.85, -14.79, -2.9], ["Ru", 11.71, -11.79, -5.83], ["Ru", 11.76, -11.82, -2.92], ["Ru", 11.69, -11.88, 0.0], ["Ru", 11.75, -11.82, 2.96], ["Ru", 11.73, -8.85, -5.84], ["Ru", 11.73, -8.88, -2.93], ["Ru", 11.69, -8.98, -0.01], ["Ru", 11.7, -8.86, 2.9], ["Ru", 11.69, -8.68, 5.83], ["Ru", 11.77, -5.91, -8.75], ["Ru", 11.74, -5.92, -5.84], ["Ru", 11.74, -5.94, -2.94], ["Ru", 11.7, -6.11, -0.02], ["Ru", 11.7, -5.92, 2.92], ["Ru", 11.73, -5.82, 5.82], ["Ru", 11.72, -2.98, -5.83], ["Ru", 11.74, -2.97, -2.88], ["Ru", 11.91, -3.37, 0.01], ["Ru", 11.71, -2.96, 2.9], ["Ru", 11.83, 0.38, 0.0], ["Ru", 11.77, 0.01, 2.92], ["Ru", 14.69, -14.75, -2.89], ["Ru", 14.67, -11.82, -2.97], ["Ru", 14.6, -11.92, -0.09], ["Ru", 14.66, -11.86, 2.73], ["Ru", 14.66, -8.82, -5.85], ["Ru", 14.65, -8.88, -2.95], ["Ru", 14.62, -9.05, -0.05], ["Ru", 14.63, -8.91, 2.83], ["Ru", 14.57, -8.69, 5.75], ["Ru", 14.66, -5.91, -5.82], ["Ru", 14.68, -5.95, -2.88], ["Ru", 14.61, -6.29, -0.02], ["Ru", 14.63, -6.0, 2.83], ["Ru", 14.67, -5.84, 5.83], ["Ru", 14.64, -3.01, -5.81], ["Ru", 14.66, -2.98, -2.86], ["Ru", 14.59, -2.46, 0.07], ["Ru", 14.64, -2.96, 2.91], ["Ru", 14.69, 0.22, -0.42], ["Ru", 14.68, -0.07, 3.31]]}, "run_times": ["relaxations with the learned potential PET-MAD, and not DFT, 5 runs (55 to 218 atoms): 35 to 92 s each on 4 vCPUs (AMD EPYC, Intel Xeon).", "PBEsol relaxation, in VASP, 8 runs (212 to 218 atoms): 595 to 7,131 s each on 32 vCPUs (AMD EPYC, Intel Xeon).", "r²SCAN single point with optical matrix elements, in VASP, 6 runs (212 to 218 atoms): 1,211 to 6,157 s each on 32 vCPUs (AMD EPYC).", "PBEsol single point with optical matrix elements, in VASP, 6 runs (212 to 218 atoms): 935 to 1,533 s each on 32 vCPUs (AMD EPYC, Intel Xeon).", "LDA single point with optical matrix elements, in VASP, 6 runs (212 to 218 atoms): 882 to 1,993 s each on 32 vCPUs (AMD EPYC, Intel Xeon)."]}